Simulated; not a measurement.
{"formula": "Ti4CoRh", "space_group": "P4/mmm", "property": "magnetocrystalline anisotropy and orbital moments", "method": {"name": "r²SCAN with spin–orbit coupling, in the projected form, by second variation, summed by tetrahedra", "program": "dft", "known_error": "On 20 ferromagnetic metals in our tests, given their measured structures and orders, it had the measured easy direction for 16 and the anisotropy constant within a factor of two for 10, but another order can reverse its sign. r²SCAN has no unique form for spins that can tilt. On 60 random magnets with small cells, in the DFT code but with smearing, older PAW data and coarser k-meshes, the spin–orbit part in its multicollinear form, which we trust less, differed from the projected form's by a median of 21%, and had the other sign for 6. In the projected form, second variation came within 10% of self-consistent runs for 56 of the 58 of those that had both."}, "notes": ["The anisotropy is for 0 K, and includes the dipolar energy. We haven't tested the orbital moments against measurements.", "An element's sites are numbered as they come in the structure.", "The remaining notes are on the crystal's structure and ground state.", "r²SCAN puts the magnetic metals Cr, Fe and Co too low in energy beside many of their compounds, so one that has been made can seem unstable, most of all where that element is among its competing phases.", "r²SCAN can give a metal moments that are too large, or that the real one lacks, and can choose the wrong order."], "caution": "The crystal's structure or ground state is in some doubt; see the notes after the results.", "structure": {"cell": {"a": 3.03, "c": 9.687}, "sites": [["Ti", "2g", 0, 0, 0.3359], ["Ti", "2h", 0.5, 0.5, 0.1527], ["Co", "1a", 0, 0, 0], ["Rh", "1d", 0.5, 0.5, 0.5]], "relaxed_in": "r²SCAN", "starting_structure": "a calculated one from the Open Quantum Materials Database"}, "values": {"anisotropy_constant_MJ_per_m3": -0.054, "anisotropy_energy_meV_per_magnetic_atom": -0.03, "easy_plane_at_right_angles_to": "c", "direction_is_clear_of_the_k_point_error": true, "orbital_moments_μB": {"spins along c": {"Ti2": -0.007, "Co": 0.04}, "spins along a": {"Ti2": -0.007, "Co": 0.043}}}, "ground_state": {"method": "r²SCAN", "program": "dft", "energy_above_hull_meV_per_atom": 13, "magnetic_order": "antiferromagnetic", "kind_of_order_is_decided_in_this_method": false}, "notes_on_the_results": {"notes": ["In the calculated order, spins are parallel out to 9.58 Å, and opposed in all of the Co–Co pairs at 9.69 Å and in all at 10.15 Å. The real crystal's pattern can be another.", "Spin–orbit coupling is added to the collinear state by second variation. In r²SCAN the spin moments within atomic spheres are Ti2 ±0.18, Co ±1.27 μB.", "The spins lie in the plane at right angles to c. Along c they cost 0.0300 meV per magnetic atom more, so K = −0.054 MJ/m³, to within about 0.002 from the k-points and how they are summed.", "In meV per magnetic atom, the energy along a less that along c is made of −0.0239 from spin–orbit coupling in second variation with smearing, +0.0019 from removing the smearing and −0.0080 from the dipolar fields between the atoms (without a sample's shape). Half the change in each element's spin–orbit energy is Ti −0.0006, Co −0.0221, Rh −0.0012. That splits what two elements cause together equally between them, and would add up to the first part if second order were exact.", "Orbital moments are means over a site's atoms, projected on orthogonalised (Löwdin) atomic orbitals, in second variation, and positive where parallel to the atom's spin.", "The dipolar part is summed over the spin density of the run without spin–orbit coupling. It leaves out each atom's field on itself, taking an atom to be all the points that lie nearest to it. With touching spheres as the atoms, it would be −0.0070 meV per magnetic atom, in place of −0.0080.", "In its projected form, r²SCAN sees the spin density only along the direction that is being tested, so a tilt of the spins away from that direction has no exchange field.", "The finest k-mesh has 1,936 points. The directions' energies are summed on it by tetrahedra, which have no smearing but converge more slowly with the k-mesh. The density, the spin and orbital moments and the elements' shares have a Gaussian smearing of 0.1 eV. The PAW data and the cutoff, of 561 eV, are the defaults of the DFT code.", "The remaining notes are on the crystal's structure and ground state.", "The magnetic order is undecided, since the lowest states are too close to rank with confidence."]}, "run_times": {"this_property": ["r²SCAN single point (12 atoms, 242 k-points, spin-polarised): 27 s on 4 vCPUs (Intel Xeon).", "NumPy and SciPy, dipolar sum over the spin density: 9 s on 4 vCPUs (Intel Xeon).", "r²SCAN single point with force-theorem magnetic anisotropy, continued from the converged state, 2 runs (12 atoms, 242 k-points, spin-polarised): 1.8 min and 5.8 min (1,936-point k-mesh for the non-self-consistent bands) on 4 vCPUs (Intel Xeon).", "Together these used 33 vCPU-minutes."]}}